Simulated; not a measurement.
{"formula": "Ru2TiGe", "space_group": "Fm-3m", "property": "band gap under pressure", "method": {"name": "r²SCAN, from cells of slightly less and more volume with the shape and atoms relaxed, at 0 K", "program": "dft", "known_error": "In our tests of r²SCAN on nine mostly stiff crystals without moments, the gap's dE/d ln V was on average 1.0 eV from the measured one and its dE/dP 7 meV per GPa, though a soft crystal's error per GPa can be many times that."}, "notes": ["The remaining notes are on the crystal's structure and ground state.", "In an intermetallic compound, boride, carbide or silicide of a transition metal, the gap in r²SCAN can be too wide as well as too narrow."], "caution": "Some of these results are doubtful; see the notes after them.", "structure": {"cell": {"a": 6.039}, "sites": [["Ru", "8c", 0.25, 0.25, 0.25], ["Ti", "4a", 0, 0, 0], ["Ge", "4b", 0.5, 0.5, 0.5]], "relaxed_in": "r²SCAN", "starting_structure": "a calculated one from the Materials Cloud three-dimensional crystals database, as copied in the data set Massive Atomic Diversity"}, "values": {"gap_slope_with_pressure_meV_per_GPa": -7.6, "gap_slope_with_log_volume_eV": 1.9, "least_direct_gap_slope_with_log_volume_eV": -0.96, "hydrostatic_bulk_modulus_GPa": 248}, "ground_state": {"method": "r²SCAN", "program": "dft", "energy_above_hull_meV_per_atom": 0, "band_gap_eV": 0.07, "magnetic_order": "none"}, "notes_on_the_results": {"notes": ["With 1% less and more volume (steps of 0.01 in ln V), and the shape and atoms relaxed, the pressure changes by +2.54 and −2.43 GPa, which is a bulk modulus of 248 GPa.", "The r²SCAN gap changes by −19 meV when squeezed and by +19 meV when stretched, so dE/d ln V is 1.90 eV and dE/dP is −7.6 meV per GPa.", "The least direct gap changes by +10 meV when squeezed and by −10 meV when stretched, so its dE/d ln V is −0.96 eV and its dE/dP is 3.9 meV per GPa.", "A slope of under 1 eV in the volume is within the method's error, so even its sign is unsure."]}, "run_times": {"this_property": ["r²SCAN relaxation in a fixed cell, 3 runs (4 atoms, 16×16×16 k-mesh, 1 step): 10 to 15 s each on 4 vCPUs (AMD EPYC), summing to 40 s.", "r²SCAN single point with band energies, 2 runs (4 atoms, 9×9×9 k-mesh): 4 s (bands at 132 k-points) and 5 s (bands at 145 k-points) on 4 vCPUs (AMD EPYC).", "Together these used 3.3 vCPU-minutes."]}}